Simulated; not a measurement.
{"formula": "Ba2AcUO6", "space_group": "P2_1/c", "property": "electric field gradients and quadrupole couplings", "method": {"name": "r²SCAN+U (U = 1 eV on uranium)", "program": "dft", "known_error": "In our tests on 74 crystals, none a known magnet or with a U, 83 quadrupole couplings lay typically 10% from the measured ones, but small ones can be far off, and in four salts with nearly degenerate d orbitals Fe's Mössbauer splittings were mostly 1.6 to 3 times too large."}, "notes": ["The gradients are for atoms at rest. Vzz is the tensor's principal value of largest size. A coupling is the size of eQVzz/h, for the isotope's tabulated quadrupole moment Q (Stone, IAEA, INDC(NDS)-0833, 2021). A site's number counts its element's sites in the structure's order.", "Spin–orbit coupling is left out, which can move the gradients at and beside U. In our tests it moved some heavy elements' by next to nothing, and Bi's in Bi₂Se₃ by over half.", "We haven't compared a gradient at Ac with measurement, so the known error doesn't cover it.", "The gradients are those of the magnetic state, whose order, uneven filling of the orbitals or slight distortion can give a site a gradient or an asymmetry that the structure's symmetry forbids. Where it makes a site's atoms differ, the largest is given. An NQR line leaves out the hyperfine field of that order, which would split it.", "The remaining notes are on the crystal's structure and ground state.", "The ground state's moments on uranium are the spins alone, without the orbital moments that spin–orbit coupling brings. The real moments on uranium, and their order, may be quite different, or they may vanish.", "In our tests on UO₂, CeO₂ and CeF₃, the gap in r²SCAN+U was about 1 to 3 eV too narrow (against the measured gaps in Chen and Kaltsoyannis, J. Phys. Chem. C 126, 11426, 2022; Lukens et al., Chemical Science, 2023; and Itoh et al., Journal of Luminescence, 2009).", "With spin–orbit coupling a gap in r²SCAN+U is usually too narrow, so it needn't be nearer the real one than the gap without.", "r²SCAN+U can choose the wrong magnetic order, or give one to a crystal that really has none."], "caution": "Some of these results are doubtful; see the notes after them.", "values": {"sites": {"Ba": {"Vzz_1e21_V_per_m2": -9.21, "asymmetry": 0.16, "isotope": "137Ba", "quadrupole_coupling_size_MHz": 52.5, "highest_NQR_line_MHz": 26.4}, "Ac": {"Vzz_1e21_V_per_m2": 10.9, "asymmetry": 0.15}, "U": {"Vzz_1e21_V_per_m2": null}, "O1": {"Vzz_1e21_V_per_m2": -1.02, "asymmetry": 0.71, "Vzz_axis": "at 41° to its shortest bond (to U)", "isotope": "17O", "quadrupole_coupling_size_MHz": 0.628, "highest_NQR_line_MHz": 0.174}, "O2": {"Vzz_1e21_V_per_m2": 1.36, "asymmetry": 0.99, "isotope": "17O", "quadrupole_coupling_size_MHz": 0.84, "highest_NQR_line_MHz": 0.222}, "O3": {"Vzz_1e21_V_per_m2": 1.37, "asymmetry": 0.79, "Vzz_axis": "at 86° to its shortest bond (to U)", "isotope": "17O", "quadrupole_coupling_size_MHz": 0.851, "highest_NQR_line_MHz": 0.233}}}, "structure": {"cell": {"a": 6.335, "b": 6.404, "c": 10.962, "beta": 124.91}, "sites": [["Ba", "4e", 0.2596, 0.0344, 0.7495], ["Ac", "2a", 0, 0, 0], ["U", "2d", 0.5, 0, 0.5], ["O", "4e", 0.1739, 0.0345, 0.2693], ["O", "4e", 0.2764, 0.6926, 0.0481], ["O", "4e", 0.3655, 0.2269, 0.0557]], "relaxed_in": "r²SCAN+U (U = 1 eV on uranium)", "starting_structure": "a calculated one from the Alexandria database"}, "ground_state": {"method": "r²SCAN+U", "program": "dft", "energy_above_hull_meV_per_atom": 0, "magnetic_order": "ferromagnetic", "kind_of_order_is_decided_in_this_method": false}, "notes_on_the_results": {"notes": ["In 10²¹ V/m², Vzz comes out as +9.63 (asymmetry 0.63) at U. That isn't given as a value, since the f shell may be partly filled, and this calculation can't be relied on for which of its orbitals are filled.", "By Löwdin's projections, O1's p orbital along the axis of Vzz holds 1.61 electrons, and the two across it 1.62 each on average; O2's p orbital along the axis of Vzz holds 1.62 electrons, and the two across it 1.61 each on average; O3's p orbital along the axis of Vzz holds 1.63 electrons, and the two across it 1.62 each on average. These counts move charge from anions to cations, so they compare only between sites with like neighbours, and to about 0.03 electron. In our tests an imbalance of under 0.2 electron followed the gradient poorly.", "Where the asymmetry is near 1, Vzz's sign and axis say little.", "The remaining notes are on the crystal's structure and ground state.", "One compound that might be among its lowest competing phases, Ba₁₇U₁₁O₄₂ (from the Materials Project, space group P-1, with 70 atoms in its primitive cell), went uncalculated, so the energy above the hull may be too low.", "The magnetic order is undecided, since the lowest states are too close to rank with confidence.", "The gap depends on the order: in r²SCAN+U and on the same k-points, another state, with opposed spins and no net moment, has a gap that is 0.11 eV wider.", "The electrons with a U may settle in several states, and this is the lowest that a search found in this cell."]}, "run_times": {"this_property": ["r²SCAN+U single point with electric field gradients (20 atoms, 108 k-points, spin-polarised): 45 s on 16 vCPUs (Intel Xeon).", "r²SCAN+U single point (20 atoms, 108 k-points, spin-polarised): 70 s on 16 vCPUs (Intel Xeon).", "Together these used 31 vCPU-minutes."]}}